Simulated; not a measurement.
{"formula": "YTi4N6", "space_group": "Cmcm", "property": "electric field gradients and quadrupole couplings", "method": {"name": "r²SCAN", "program": "dft", "known_error": "In our tests on 74 crystals, 83 quadrupole couplings of various elements lay typically 10% from the measured ones, and within 25% four times in five, though small ones can be far off."}, "notes": ["The gradients are for atoms at rest. Vzz is the tensor's principal value of largest size. A coupling is the size of eQVzz/h, for the isotope's tabulated quadrupole moment Q (Stone, IAEA, INDC(NDS)-0833, 2021). A site's number counts its element's sites in the structure's order."], "caution": "Some of these results are doubtful; see the notes after them.", "structure": {"cell": {"a": 3.016, "b": 9.947, "c": 15.403}, "sites": [["Y", "4c", 0, 0.1511, 0.25], ["Ti", "8f", 0, 0.1072, 0.6338], ["Ti", "8f", 0, 0.3706, 0.5488], ["N", "4a", 0, 0, 0], ["N", "4c", 0, 0.8276, 0.25], ["N", "8f", 0, 0.2679, 0.0837], ["N", "8f", 0, 0.4659, 0.6556]], "relaxed_in": "r²SCAN", "starting_structure": "a calculated one from the Alexandria database"}, "values": {"sites": {"Y": {"Vzz_1e21_V_per_m2": 7.12, "asymmetry": 0.01}, "Ti1": {"Vzz_1e21_V_per_m2": 1.36, "asymmetry": 0.17, "isotope": "49Ti", "quadrupole_coupling_size_MHz": 8.1, "highest_NQR_line_MHz": 1.73}, "Ti2": {"Vzz_1e21_V_per_m2": -0.74, "asymmetry": 0.69, "isotope": "49Ti", "quadrupole_coupling_size_MHz": 4.4, "highest_NQR_line_MHz": 0.895}, "N1": {"Vzz_1e21_V_per_m2": 0.65, "asymmetry": 0.58, "Vzz_axis": "at 72° to its shortest bond (to Ti)", "isotope": "14N", "quadrupole_coupling_size_MHz": 0.32, "highest_NQR_line_MHz": 0.286}, "N2": {"Vzz_1e21_V_per_m2": -1.51, "asymmetry": 0.91, "Vzz_axis": "along c", "isotope": "14N", "quadrupole_coupling_size_MHz": 0.747, "highest_NQR_line_MHz": 0.73}, "N3": {"Vzz_1e21_V_per_m2": -0.76, "asymmetry": 0.68, "Vzz_axis": "at 46° to its shortest bond (to Ti)", "isotope": "14N", "quadrupole_coupling_size_MHz": 0.376, "highest_NQR_line_MHz": 0.346}, "N4": {"Vzz_1e21_V_per_m2": -2.17, "asymmetry": 0.03, "Vzz_axis": "towards a neighbouring Ti", "isotope": "14N", "quadrupole_coupling_size_MHz": 1.07, "highest_NQR_line_MHz": 0.813}}}, "ground_state": {"method": "r²SCAN", "program": "dft", "energy_above_hull_meV_per_atom": 0, "magnetic_order": "none"}, "notes_on_the_results": {"notes": ["By Löwdin's projections, N2's p orbital along the axis of Vzz holds 1.41 electrons, and the two across it 1.38 each on average; N3's p orbital along the axis of Vzz holds 1.44 electrons, and the two across it 1.43 each on average; N4's p orbital along the axis of Vzz holds 1.43 electrons, and the two across it 1.39 each on average. These counts move charge from anions to cations, so they compare only between sites with like neighbours, and to about 0.03 electron. In our tests an imbalance of under 0.2 electron followed the gradient poorly.", "At Y, Ti1 and Ti2, a coarser mesh of k-points may change the gradient by up to a quarter, or by 0.04 × 10²¹ V/m² where it is small.", "Where the asymmetry is near 1, Vzz's sign and axis say little."]}, "run_times": {"this_property": ["r²SCAN single point with electric field gradients, 2 runs (22 atoms): 9 s (480 k-points) and 32 s (900 k-points) on 16 vCPUs.", "r²SCAN single point (22 atoms, 480 k-points): 20 s on 16 vCPUs (AMD EPYC).", "Together these used 16 vCPU-minutes."]}}